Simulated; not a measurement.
{"series": "Loss of a proton from Hg(II) with 1 × malonate, at a net charge of q", "what_changes": "the net charge q, by protons", "about": "These values are gathered from the members' own records, and the series may have further members that aren't given here. A pair of members is compared in the methods that have both. The methods disagree on it if two put it in opposite orders, each by more than any stated margin, and it's otherwise too close to tell if one is within that margin. Signs are counted likewise. A percentage is null where the mean size is within the margin. Agreement between methods doesn't show that they're right.", "quantities": [{"quantity": "pKa, with 12 outer waters", "methods_and_checks": ["Single points in def2-TZVPD and SMD water, with any CCSD(T) in a local approximation (DLPNO) and near its basis limit, on B3LYP-D4's structures and vibrations of the lowest forms that a learned potential proposed, at 25 °C. Any CCSD(T) has ωB97M-V's outer waters. All methods share their arrangements, which scatter by about 6 kJ/mol a solute, so small differences between members may be chance. Against 183 pKa values of complexes and oxoacids that were measured, or follow from measured constants, ωB97M-V's values with 12 outer waters were 1.6 powers of ten off on average (26% of their mean size), with a mean error of −0.3. The other methods' average misses were: PBE0-D3(BJ) 2.2, r²SCAN-D4 2.6, CCSD(T) 2.1 (on 81). Between like-charged cases that differ only in the ion or the ligand, the 1548 changes were off by 55% of their measured mean size, and 90% of the 1221 of a power of ten or more had the right sign. Within one oxidation state, the 563 changes were off by 80% of their measured mean size, and 85% of the 362 of a power of ten or more had the right sign. The check of ωB97M-V, whose marks were 2 powers of ten, 50% and 85%, was missed. "], "members": [{"member": "q = +1", "note": "[Hg(C₃H₃O₄)(H₂O)₄]⁺ ⇌ [Hg(C₃H₃O₄)(OH)(H₂O)₂] + H₂O + H⁺.", "ωB97M-V": 4.9, "PBE0-D3(BJ)": 1.8, "r²SCAN-D4": 2.2, "CCSD(T)": 1.6}, {"member": "q = 0", "note": "[Hg(C₃H₃O₄)(OH)(H₂O)₂] ⇌ [Hg(C₃H₂O₄)(OH)(H₂O)₂]⁻ + H⁺. Its record lists a doubt.", "ωB97M-V": 4.5, "PBE0-D3(BJ)": 3.3, "r²SCAN-D4": 3.2}], "agreement": {"margin": 0.5, "all methods": {"on_each_member's_sign": {"agree": 2, "disagree": 0}, "on_each_pair's_order": {"agree": 0, "disagree": 0, "too_close_to_tell": 1}}, "PBE0-D3(BJ) against ωB97M-V": {"on_each_member's_sign": {"agree": 2, "disagree": 0}, "on_each_pair's_order": {"agree": 0, "disagree": 0, "too_close_to_tell": 1}, "mean_difference": -2.15, "mean_absolute_difference_as_percent_of_the_mean_size": 45.7, "mean_absolute_difference_in_changes_between_members_as_percent_of_their_mean_size": null}, "r²SCAN-D4 against ωB97M-V": {"on_each_member's_sign": {"agree": 2, "disagree": 0}, "on_each_pair's_order": {"agree": 0, "disagree": 0, "too_close_to_tell": 1}, "mean_difference": -2.0, "mean_absolute_difference_as_percent_of_the_mean_size": 42.6, "mean_absolute_difference_in_changes_between_members_as_percent_of_their_mean_size": null}}}, {"quantity": "pKa, with no outer waters", "methods_and_checks": ["Single points in def2-TZVPD and SMD water, with any CCSD(T) in a local approximation (DLPNO) and near its basis limit, on B3LYP-D4's structures and vibrations of the lowest forms that a learned potential proposed, at 25 °C. Each species' form was chosen by ωB97M-V, allowing for outer waters, and so needn't be its lowest without them, or in another method. Against 184 pKa values of complexes and oxoacids that were measured, or follow from measured constants, ωB97M-V's values with no outer waters were 3.7 powers of ten off on average (61% of their mean size), with a mean error of −1.6. The other methods' average misses were: PBE0-D3(BJ) 3.7, r²SCAN-D4 3.6, LC-ωPBE-D3(BJ) 3.8, CCSD(T) 4.3 (on 98). Between like-charged cases that differ only in the ion or the ligand, the 1583 changes were off by 91% of their measured mean size, and 87% of the 1256 of a power of ten or more had the right sign. Within one oxidation state, the 564 changes were off by 118% of their measured mean size, and 85% of the 363 of a power of ten or more had the right sign. The check of ωB97M-V, whose marks were 2 powers of ten, 50% and 85%, was missed. "], "members": [{"member": "q = +1", "note": "[Hg(C₃H₃O₄)(H₂O)₄]⁺ ⇌ [Hg(C₃H₃O₄)(OH)(H₂O)₂] + H₂O + H⁺.", "ωB97M-V": -2.0, "PBE0-D3(BJ)": -1.8, "r²SCAN-D4": -2.2, "LC-ωPBE-D3(BJ)": -1.1, "CCSD(T)": -3.7}, {"member": "q = 0", "note": "[Hg(C₃H₃O₄)(OH)(H₂O)₂] ⇌ [Hg(C₃H₂O₄)(OH)(H₂O)]⁻ + H₂O + H⁺. Its record lists a doubt.", "ωB97M-V": 2.0, "PBE0-D3(BJ)": 3.7, "r²SCAN-D4": 3.0, "LC-ωPBE-D3(BJ)": 3.9, "CCSD(T)": 3.8}], "agreement": {"margin": 0.5, "all methods": {"on_each_member's_sign": {"agree": 2, "disagree": 0}, "on_each_pair's_order": {"agree": 1, "disagree": 0}}, "PBE0-D3(BJ) against ωB97M-V": {"on_each_member's_sign": {"agree": 2, "disagree": 0}, "on_each_pair's_order": {"agree": 1, "disagree": 0}, "mean_difference": 0.95, "mean_absolute_difference_as_percent_of_the_mean_size": 47.5, "mean_absolute_difference_in_changes_between_members_as_percent_of_their_mean_size": 37.5}, "r²SCAN-D4 against ωB97M-V": {"on_each_member's_sign": {"agree": 2, "disagree": 0}, "on_each_pair's_order": {"agree": 1, "disagree": 0}, "mean_difference": 0.4, "mean_absolute_difference_as_percent_of_the_mean_size": 30.0, "mean_absolute_difference_in_changes_between_members_as_percent_of_their_mean_size": 30.0}, "LC-ωPBE-D3(BJ) against ωB97M-V": {"on_each_member's_sign": {"agree": 2, "disagree": 0}, "on_each_pair's_order": {"agree": 1, "disagree": 0}, "mean_difference": 1.4, "mean_absolute_difference_as_percent_of_the_mean_size": 70.0, "mean_absolute_difference_in_changes_between_members_as_percent_of_their_mean_size": 25.0}, "CCSD(T) against ωB97M-V": {"on_each_member's_sign": {"agree": 2, "disagree": 0}, "on_each_pair's_order": {"agree": 1, "disagree": 0}, "mean_difference": 0.05, "mean_absolute_difference_as_percent_of_the_mean_size": 87.5, "mean_absolute_difference_in_changes_between_members_as_percent_of_their_mean_size": 87.5}}}]}